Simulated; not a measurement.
{"formula": "Y2PoS2", "space_group": "P-3m1", "property": "Bader charges", "method": {"name": "r²SCAN+rVV10, with Bader's analysis of the density", "program": "our DFT code", "known_error": "In our tests on over 100 crystals, our DFT code's and VASP's mean charges of an element differed by 0.01 e in the median, and by about 0.3 e at most, in perchlorates, where our DFT code's match a calculation with all the electrons."}, "notes": ["A Bader charge is not an oxidation state: in a salt it's usually smaller, and in an alloy it also counts how the atoms share the space.", "Our own script averages the atoms' charges, and gives any maximum of the density on a bond between two like atoms of a non-metal or metalloid to those atoms.", "The values leave out spin–orbit coupling.", "The remaining notes are on the crystal's structure and ground state.", "Nearly all the compounds of Po from which the hull is built are copies of like elements' compounds, so a missing competing phase is likelier than usual.", "Without spin–orbit coupling, the gap in r²SCAN+rVV10 of a compound of Pb, Bi or Po can be far wider than the real one, as it is in PbTe and Bi₂Te₃.", "With spin–orbit coupling a gap in r²SCAN+rVV10 is usually too narrow, so it needn't be nearer the real one than the gap without."], "structure": {"cell": {"a": 4.496, "c": 7.737}, "sites": [["Y", "2d", "1/3", "2/3", 0.2745], ["Po", "1a", 0, 0, 0], ["S", "2d", "1/3", "2/3", 0.634]], "relaxed_in": "r²SCAN+rVV10", "starting_structure": "a guess, made by putting other elements into another crystal's structure, with its cell estimated from like compounds, by learned potentials and a fit to DFT's volumes"}, "values": {"mean_charges_e": {"Y": 1.97, "Po": -1.24, "S": -1.35}, "mean_basin_volumes_Å3": {"Y": 15.7, "Po": 45.6, "S": 29.2}}, "ground_state": {"method": "r²SCAN+rVV10", "program": "our DFT code", "energy_above_hull_meV_per_atom": 15, "magnetic_order": "none"}, "run_times": {"this_property": ["Our DFT code, r²SCAN+rVV10 single point with Bader charges (5 atoms, 375 k-points): 14 s on 4 vCPUs (Intel Xeon)."]}}